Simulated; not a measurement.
{"formula": "BeCdSn2As4", "space_group": "I-4", "property": "Raman spectrum", "method": {"name": "harmonic modes at Γ, from force constants by displacements in r²SCAN+rVV10, and Born charges and Raman tensors by perturbation theory in r²SCAN, with Placzek's formula for a powder's areas at 532 nm and 300 K, off resonance", "program": "The DFT code, with our own scripts for the modes, their symmetries and their areas", "known_error": "In our tests on 40 insulators, half of 110 measured Raman lines were met within 1.4%, and nine in ten within 7%."}, "notes": ["Strongest means of largest area. Widths aren't calculated, and a narrow line may stand taller.", "Only a few kinds of bond are examined in naming a mode's motion, so it may also stretch others.", "Polar modes are given at their transverse frequencies, with only the Raman area that is scattered within about 15 cm⁻¹ of those. Their longitudinal and oblique waves scatter at other frequencies, and are left out of the lines, the total and the shares.", "The values leave out spin–orbit coupling.", "The remaining notes are on the crystal's structure and ground state.", "With spin–orbit coupling a gap in r²SCAN+rVV10 is usually too narrow, so it needn't be nearer the real one than the gap without."], "caution": "Some of these results are doubtful; see the notes after them.", "structure": {"cell": {"a": 5.817, "c": 11.733}, "sites": [["Be", "2a", 0, 0, 0], ["Cd", "2c", 0, 0.5, 0.25], ["Sn", "2b", 0, 0, 0.5], ["Sn", "2d", 0, 0.5, 0.75], ["As", "8g", 0.2238, 0.2248, 0.8854]], "relaxed_in": "r²SCAN+rVV10", "starting_structure": "a calculated one from the Open Quantum Materials Database"}, "values": {"lines_allowed_by_symmetry": 15, "strongest_line_cm-1": null, "strongest_line_percent_of_area": null, "strongest_line_efficiency_1e-9_per_cm_per_sr": null, "total_efficiency_1e-9_per_cm_per_sr": null, "lines": [{"frequency_cm-1": 61, "symmetry": "E", "area_percent_of_strongest": null, "kinetic_energy_and_motion": "As 37%, Sn 31%, Cd 30%"}, {"frequency_cm-1": 72, "symmetry": "B", "area_percent_of_strongest": null, "kinetic_energy_and_motion": "Cd 47%, Sn 27%, As 26%"}, {"frequency_cm-1": 94, "symmetry": "E", "area_percent_of_strongest": null, "kinetic_energy_and_motion": "Sn 42%, As 36%, Cd 20%"}, {"frequency_cm-1": 103, "symmetry": "B", "area_percent_of_strongest": null, "kinetic_energy_and_motion": "Sn 54%, As 41%"}, {"frequency_cm-1": 178, "symmetry": "A", "area_percent_of_strongest": null, "kinetic_energy_and_motion": "As 100%; stretches Sn–As"}, {"frequency_cm-1": 185, "symmetry": "E", "area_percent_of_strongest": null, "kinetic_energy_and_motion": "As 53%, Cd 27%, Sn 17%; stretches Cd–As"}, {"frequency_cm-1": 188, "symmetry": "A", "area_percent_of_strongest": null, "kinetic_energy_and_motion": "As 100%; turns BeAs₄ groups"}, {"frequency_cm-1": 199, "symmetry": "B", "area_percent_of_strongest": null, "kinetic_energy_and_motion": "As 41%, Sn 30%, Cd 27%; stretches Cd–As"}, {"frequency_cm-1": 204, "symmetry": "A", "area_percent_of_strongest": null, "kinetic_energy_and_motion": "As 100%"}, {"frequency_cm-1": 214, "symmetry": "B", "area_percent_of_strongest": null, "kinetic_energy_and_motion": "As 71%, Sn 25%; stretches Sn–As"}, {"frequency_cm-1": 215, "symmetry": "E", "area_percent_of_strongest": null, "kinetic_energy_and_motion": "As 59%, Sn 36%; stretches Sn–As"}, {"frequency_cm-1": 227, "symmetry": "E", "area_percent_of_strongest": null, "kinetic_energy_and_motion": "As 62%, Sn 37%; stretches Sn–As"}, {"frequency_cm-1": 240, "symmetry": "B", "area_percent_of_strongest": null, "kinetic_energy_and_motion": "As 68%, Sn 27%; bends BeAs₄ groups"}, {"frequency_cm-1": 443, "symmetry": "E", "area_percent_of_strongest": null, "kinetic_energy_and_motion": "Be 93%; stretches Be–As antisymmetrically"}, {"frequency_cm-1": 484, "symmetry": "B", "area_percent_of_strongest": null, "kinetic_energy_and_motion": "Be 92%; stretches Be–As antisymmetrically"}], "optical_modes_by_where_symmetry_allows_them": {"Raman": "3A", "Raman and infrared": "6B + 6E"}, "mean_electronic_permittivity": 12.96}, "ground_state": {"method": "r²SCAN+rVV10", "program": "dft", "energy_above_hull_meV_per_atom": 22, "magnetic_order": "none"}, "notes_on_the_results": {"notes": ["In r²SCAN+rVV10 the least direct gap is only 0.49 eV, under our limit of 0.7 eV, below which a response of third order depends strongly on the gap, and may not be converged. So the lines' areas are unsettled, and nothing that rests on them counts as a value.", "By the unsettled areas, the line of largest area, at 178 cm⁻¹ and of symmetry A, has an efficiency of 22385 × 10⁻⁹ per cm and steradian, and 23% of the area of all the transverse lines. Together, they have 97730 × 10⁻⁹ per cm and steradian.", "The line at 443 cm⁻¹ is 88% as strong as the strongest, so a small error could make them change places.", "In the vibration at 178 cm⁻¹, with the largest move of an atom taken as 0.1 Å, the first-order changes of length include +0.07 Å for Be–As (2.28 Å long) and −0.09 to 0.00 Å for Sn–As (2.60 to 2.64 Å long, and changing most at 2.64).", "For the three strongest lines by the unsettled areas, the sites with at least 15% of the kinetic energy are: As (100%) in the A line at 178 cm⁻¹; Be (93%) in the E line at 443 cm⁻¹; Sn1 (48%) and As (41%) in the B line at 103 cm⁻¹. An element's sites are numbered in the structure's order.", "With a least direct gap of only 0.49 eV in r²SCAN+rVV10, the Raman strengths are rough, and in our test a gap of 1.2 eV gave ZnO the wrong strongest line. They grow fast as a gap narrows, so any error in the gap shows in them, and a laser of 2.33 eV that is near the real gap, or above it, gives other strengths, by resonance.", "A separate calculation of its harmonic spectrum, by frozen waves, found no imaginary mode at its own wavevectors.", "The remaining notes are on the crystal's structure and ground state.", "In r²SCAN+rVV10, a gap as narrow as this crystal's is often half the real one, or less."]}, "run_times": {"this_property": ["r²SCAN+rVV10 finite-difference Γ-point phonons with their ground state (8 atoms, 200 k-points): 2.3 min on 16 vCPUs (AMD EPYC).", "r²SCAN DFPT permittivity and Born charges with their ground state (8 atoms, 200 k-points, further k-points of its own for the field's response): 1.8 min on 16 vCPUs (AMD EPYC).", "r²SCAN DFPT Raman tensors and χ⁽²⁾ with their ground state (8 atoms, 4×4×4 k-mesh, 9×9×9 k-mesh for the density and further k-points of its own for the field's response): 22 min on 16 vCPUs (AMD EPYC).", "Together these used 6.8 vCPU-hours."]}}